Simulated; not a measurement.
{"formula": "CrRuPt2", "space_group": "P4/mmm", "property": "magnetic ground state among collinear orders", "method": {"name": "r²SCAN", "program": "dft", "known_error": "On metals of V to Ni other than oxides and halides in our tests, it told rightly whether a magnet has a net moment or is an antiferromagnet in 82 of 96, made strong magnets' net moments 14% too large on average, and gave moments to 13 of 22 that have no magnetic order. Its competing phases and elements may have used any of our builds. Put on one zero, their energies agreed within 0.13 meV per atom in nine of ten, but about one magnetic run in fifty ended in another state."}, "notes": ["The moments are spins alone, and a site's is that within a sphere whose radius is about 0.4 of its atom's shortest bond.", "The values with spin–orbit coupling rest on a further run, with no atom moved and the spins started along c. All the others leave it out.", "The polarisation is averaged over about 0.1 eV.", "Moments that are too large can reverse the polarisation's sign, as they do in iron.", "r²SCAN puts the magnetic metals Cr, Fe and Co too low in energy beside many of their compounds, so one that has been made can seem unstable, most of all where that element is among its competing phases.", "In our tests r²SCAN made most magnetic metals' net moments too large, a few by over half. A weak moment can be several times too large, and even a large one may not be real.", "The magnetic orders were compared without spin–orbit coupling, which is strong on Ru, and can change which is lowest."], "caution": "Some of these results are doubtful; see the notes after them.", "structure": {"cell": {"a": 3.838, "c": 3.878}, "sites": [["Cr", "1a", 0, 0, 0], ["Ru", "1c", 0.5, 0.5, 0], ["Pt", "2e", 0, 0.5, 0.5]], "relaxed_in": "r²SCAN", "starting_structure": "a calculated one from the Alexandria database"}, "values": {"magnetic_order": "ferrimagnetic", "kind_of_order_is_decided_in_this_method": true, "net_moment_μB_per_formula_unit": 1.65, "magnetisation_T": 0.34, "site_moments_μB": {"Cr": 2.8, "Ru": -0.91, "Pt": -0.14}, "spin_polarisation_at_fermi_level_percent": 47, "with_spin_orbit": {"sizes_of_spin_moments_μB": {"Cr": 2.8, "Ru": 0.9}, "net_spin_moment_μB_per_formula_unit": 1.65}, "without_it_on_the_same_k_points": {"sizes_of_spin_moments_μB": {"Cr": 2.8, "Ru": 0.93}, "net_spin_moment_μB_per_formula_unit": 1.62}, "list_of_orders": [{"order": "parallel spins on Cr with Ru opposed", "energy_meV_per_magnetic_atom": 0}, {"order": "spins opposed in none of the Cr–Cr pairs at 3.84 Å and half at 3.88 Å", "energy_meV_per_magnetic_atom": 45}, {"order": "spins opposed in all of the Cr–Cr pairs at 3.84 Å and all at 3.88 Å", "energy_meV_per_magnetic_atom": 96}, {"order": "spins opposed in none of the Cr–Cr pairs at 3.84 Å and all at 3.88 Å", "energy_meV_per_magnetic_atom": 133}]}, "ground_state": {"method": "r²SCAN", "program": "dft", "energy_above_hull_meV_per_atom": 126}, "notes_on_the_results": {"notes": ["By their coarse meshes of k-points, the list's energies can be several meV off.", "This is the lowest state found from nine collinear starts. The list's distances and energies, per Cr, are from rougher runs with fewer k-points, on the structure relaxed from parallel spins. With the two compared states relaxed and with the full k-points, the best other state of short period whose large spins aren't parallel (spins opposed in all of the pairs at 3.84 Å and all at 3.88 Å) lies 85 meV per Cr higher. An order that turns over less often, as with two layers up and two down, or unevenly, as with one spin in four, lies closer to parallel spins, at +37 meV per Cr with the full k-points, but isn't counted as the best other state. The list leaves out further states, from +188 up."]}}